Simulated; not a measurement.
{"formula": "CrMnCuAu", "space_group": "I-4m2", "property": "optical response and colour of a metal", "method": {"name": "r²SCAN", "program": "dft", "known_error": "In our tests on 21 metals, its reflectance near 633 nm missed the measured one by 4 percentage points in the median, but by 19 to 28 in copper, TiN and AuAl₂, and in an earlier test by 38 in VN."}, "notes": ["The spectrum is that of independent particles, without local fields or spin–orbit coupling. The free electrons' damping isn't calculated, but taken as 0.1 eV. The transitions between bands are smeared by 0.1 eV, and their lifetimes, which would smooth peaks and dips, are left out.", "A reflectance is a flat surface's at normal incidence, and the colour is that of its mirror reflection in daylight. They and ε are means over polarisations. The film is free-standing and has that mean ε, and the sunlight is AM1.5G. The sphere is far smaller than the wavelength, and a value for a range is a mean over photon energy. The dip is the lowest clear local minimum from 390 to 750 nm, and its place is only rough.", "r²SCAN puts the filled d bands of Cu and Au too high, so any transitions from them begin too low, in a true metal by some tenths of an eV. These are the figures of the magnetic order that is given, and can change much with that order. The plasma energy and colour can be far off if the moments are false.", "The lowest plasmon is taken as the first energy at which ε₁ rises through zero with an ε₂ under 2, or under 5 if that zero is sharp. The strongest peak of energy loss can lie far higher. Over 8 eV ε₁ often grazes zero, so the plasmon can be many eV wide, and another zero could have counted. Its energy hasn't been tested against measurement.", "The remaining notes are on the crystal's structure and ground state.", "r²SCAN puts the magnetic metals Cr, Fe and Co too low in energy beside many of their compounds, so one that has been made can seem unstable, most of all where that element is among its competing phases.", "r²SCAN can give a metal moments that are too large, or that the real one lacks, and can choose the wrong order."], "values": {"unscreened_plasma_energy_of_free_electrons_eV": 5.23, "least_unscreened_plasma_energy_over_polarisations_eV": 4.87, "polarisation_of_plasmon_and_onset": "along c", "lowest_plasmon_eV": 10.87, "interband_onset_eV": null, "reflectance_percent": {"450 nm": 50, "550 nm": 50, "633 nm": 51, "650 nm": 51}, "permittivity_at_633_nm": {"ε1": 2.6, "ε2": 20}, "dip_in_reflectance": {"wavelength_nm": 550, "reflectance_percent": 50}, "interband_ε2": {"0.5 eV": 13, "0.75 eV": 8.6, "1 eV": 15, "1.25 eV": 22, "1.5 eV": 21, "2 eV": 19, "3 eV": 19, "5 eV": 6.4}, "colour_CIELAB": {"L*": 76, "a*": 0, "b*": -1, "C*": 1}, "sunlight_absorbed_by_an_opaque_piece_percent": 45, "daylight_through_a_10_nm_film_percent": 23, "width_of_hyperbolic_range_eV": 0.0, "absorption_of_a_small_sphere_in_water_um2_per_um3": {"400 to 700 nm": 13, "700 to 1350 nm": 6.1}, "mean_interband_ε2_from_800_to_2500_nm": 16}, "structure": {"cell": {"a": 3.873, "c": 7.759}, "sites": [["Cr", "2a", 0, 0, 0], ["Mn", "2c", 0, 0.5, 0.25], ["Cu", "2d", 0, 0.5, 0.75], ["Au", "2b", 0, 0, 0.5]], "relaxed_in": "r²SCAN", "starting_structure": "a calculated one from the Alexandria database"}, "ground_state": {"method": "r²SCAN", "program": "dft", "energy_above_hull_meV_per_atom": 39, "magnetic_order": "ferrimagnetic"}, "notes_on_the_results": {"notes": ["The free electrons' plasma energy is 5.23 eV (4.9 across c and 5.9 along c). The plasmon is given for light polarised along c, where the crystal conducts best. That polarisation's ε₁ first rises through zero at 1.19 eV, but with an ε₂ of 18 that is too damped to count as a plasmon. The lowest zero that is sharp, or has little loss, is the plasmon at 10.87 eV.", "Up to 8 eV, the mean ε₂ of the transitions between bands has a local peak of 22 at 1.3 eV. For light polarised along c, the ε₂ of the transitions between bands is already over 1 at 0.3 eV, the lowest energy that is looked at, so no onset is given. A clear window, in which it stays under 1 just above the plasmon, is looked for only where the plasmon lies under 5 eV.", "At 633 nm, by axis, ε is 0.95 + 23i across c and 6.0 + 14i along c. Depending on the polarisation, it reflects 55% across c and 43% along c, a contrast of 12 points.", "The absorption of a small sphere of it in water has no strong, clear peak between 0.5 and 5 eV, but rises to 79 μm² per μm³ by 5 eV. The sphere's plasmon needs ε₁ near −3.5 and a small ε₂.", "From 0.88 eV to 1.19 eV, ε₁ is negative for one polarisation and positive for another, and that is the widest of several such stretches. But to count as hyperbolic it has to be larger in size than ε₂ in both, and no such range is 0.05 eV wide. Within that stretch it comes nearest at 1.05 eV, where ε is 7.2 + 21i across c and −5.3 + 14i along c."]}, "run_times": {"this_property": ["r²SCAN single point with independent-particle optics (4 atoms, 3,456 k-points, 64 bands, k·p interpolation between the k-points, spin-polarised): 3.6 min on 4 vCPUs (AMD EPYC)."]}}